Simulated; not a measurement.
{"formula": "Ba2HfS4", "space_group": "Pnma", "property": "electric field gradients and quadrupole couplings", "method": {"name": "r²SCAN+rVV10", "program": "dft", "known_error": "In our tests on 74 crystals, 83 quadrupole couplings of various elements lay typically 10% from the measured ones, and within 25% four times in five, though small ones can be far off."}, "notes": ["The gradients are for atoms at rest. Vzz is the tensor's principal value of largest size. A coupling is the size of eQVzz/h, for the isotope's tabulated quadrupole moment Q (Stone, IAEA, INDC(NDS)-0833, 2021). A site's number counts its element's sites in the structure's order.", "Spin–orbit coupling is left out, which can move the gradients at and beside Hf. In our tests it moved some heavy elements' by next to nothing, and Bi's in Bi₂Se₃ by over half.", "The remaining notes are on the crystal's structure and ground state.", "The gap in r²SCAN+rVV10 is typically 20 to 30% too narrow, by our tests."], "structure": {"cell": {"a": 9.15, "b": 7.03, "c": 12.709}, "sites": [["Ba", "4c", 0.0218, 0.25, 0.1795], ["Ba", "4c", 0.375, 0.25, 0.931], ["Hf", "4c", 0.2807, 0.25, 0.5729], ["S", "4c", 0.0386, 0.25, 0.9162], ["S", "4c", 0.1886, 0.25, 0.3993], ["S", "8d", 0.1691, 0.5136, 0.652]], "relaxed_in": "r²SCAN+rVV10", "starting_structure": "a guess, made by putting other elements into another crystal's structure, and relaxing or resizing it with learned potentials"}, "values": {"sites": {"Ba1": {"Vzz_1e21_V_per_m2": 8.57, "asymmetry": 0.44, "isotope": "137Ba", "quadrupole_coupling_size_MHz": 48.9, "highest_NQR_line_MHz": 25.2}, "Ba2": {"Vzz_1e21_V_per_m2": -7.48, "asymmetry": 0.57, "isotope": "137Ba", "quadrupole_coupling_size_MHz": 42.7, "highest_NQR_line_MHz": 22.5}, "Hf": {"Vzz_1e21_V_per_m2": -11.8, "asymmetry": 0.04, "isotope": "177Hf", "quadrupole_coupling_size_MHz": 958, "highest_NQR_line_MHz": 205}, "S1": {"Vzz_1e21_V_per_m2": -2.79, "asymmetry": 0.03, "Vzz_axis": "towards a neighbouring Hf", "isotope": "33S", "quadrupole_coupling_size_MHz": 4.68, "highest_NQR_line_MHz": 2.34}, "S2": {"Vzz_1e21_V_per_m2": -2.14, "asymmetry": 0.34, "Vzz_axis": "towards a neighbouring Hf", "isotope": "33S", "quadrupole_coupling_size_MHz": 3.6, "highest_NQR_line_MHz": 1.83}, "S3": {"Vzz_1e21_V_per_m2": -2.96, "asymmetry": 0.47, "Vzz_axis": "towards a neighbouring Hf", "isotope": "33S", "quadrupole_coupling_size_MHz": 4.97, "highest_NQR_line_MHz": 2.58}}}, "ground_state": {"method": "r²SCAN+rVV10", "program": "dft", "energy_above_hull_meV_per_atom": 102, "magnetic_order": "none"}, "notes_on_the_results": {"notes": ["By Löwdin's projections, S1's p orbital along the axis of Vzz holds 1.57 electrons, and the two across it 1.60 each on average; S2's p orbital along the axis of Vzz holds 1.56 electrons, and the two across it 1.59 each on average; S3's p orbital along the axis of Vzz holds 1.55 electrons, and the two across it 1.58 each on average. These counts move charge from anions to cations, so they compare only between sites with like neighbours, and to about 0.03 electron. In our tests an imbalance of under 0.2 electron followed the gradient poorly.", "The remaining notes are on the crystal's structure and ground state.", "Another structure of this formula, one from the Materials Project in space group I4/mmm, lies 100 meV per atom below the crystal."]}, "run_times": {"this_property": ["r²SCAN+rVV10 single point with electric field gradients (28 atoms, 48 k-points): 48 s on 16 vCPUs (Intel Xeon).", "r²SCAN+rVV10 single point (28 atoms, 48 k-points): 43 s on 16 vCPUs (Intel Xeon).", "Together these used 24 vCPU-minutes."]}}